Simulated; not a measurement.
{"formula": "K2Ag2PuSe4", "space_group": "C2/m", "property": "effective masses", "method": {"name": "r²SCAN+rVV10 without spin–orbit coupling or phonons, as the bare bands' conductivity masses, averaged over each edge's carriers at 300 K", "program": "The DFT code and BoltzTraP2 26.3.1", "known_error": "We have no test on magnets or on bands as narrow as its electrons', whose masses depend strongly on the functional, and whose real carriers often hop as small polarons."}, "notes": ["A carrier's mass is the harmonic mean over directions.", "The distance to the next band is the least at one k-point, among the states within 0.1 eV of the edge.", "The moments are held in their order, which a real crystal may have lost at 300 K. Another order, even of nearly the same energy, can halve or double a heavy mass.", "Values are capped at 50 mₑ. A heavier mass is only rough, and the interpolation's noise can make it far too light.", "In reality an actinide's 5f bands are much changed by spin–orbit coupling and by correlation, which are left out, so the figures for any edge that is made of them are only a rough guide.", "The remaining notes are on the crystal's structure and ground state.", "A partly filled 5f shell has several states in r²SCAN, and a calculation can end in one that is up to 0.1 eV per atom above the lowest, with another gap and another ranking of the magnetic orders.", "r²SCAN puts the filled 5f levels of plutonium too high and the empty ones too low, so the real gap may be much wider than r²SCAN's.", "r²SCAN+rVV10 can choose the wrong magnetic order, or give one to a crystal that really has none."], "caution": "Some of these results are doubtful; see the notes after them.", "values": {"electron_mass_mₑ": 7.1, "electron_masses_by_direction_mₑ": {"along b": 3.0, "along a": 12, "normal to the ab plane": "over 50"}, "electron_density_of_states_mass_mₑ": 8.5, "effective_density_of_conduction_states_at_300_K_per_cm3": 6.2e+20, "distance_to_the_next_conduction_band_of_its_spin_eV": 0.08, "hole_mass_mₑ": 1.2, "hole_masses_by_direction_mₑ": {"along b": 0.44, "along a": 5.7, "normal to the ab plane": "over 50"}, "hole_density_of_states_mass_mₑ": 2.6, "effective_density_of_valence_states_at_300_K_per_cm3": 1e+20, "distance_to_the_next_valence_band_of_its_spin_eV": 0.01}, "structure": {"cell": {"a": 15.29, "b": 4.216, "c": 7.842, "beta": 110.57}, "sites": [["K", "4i", 0.1342, 0, 0.5719], ["Ag", "4i", 0.3179, 0, 0.0168], ["Pu", "2a", 0, 0, 0], ["Se", "4i", 0.1952, 0, 0.2038], ["Se", "4i", 0.4908, 0, 0.2428]], "relaxed_in": "r²SCAN+rVV10", "starting_structure": "a calculated one from the Alexandria database"}, "ground_state": {"method": "r²SCAN+rVV10", "program": "dft", "energy_above_hull_meV_per_atom": 0, "magnetic_order": "antiferromagnetic"}, "notes_on_the_results": {"notes": ["Electrons: 2.95 mₑ along b, 11.6 along a and 8500 normal to the ab plane, with a harmonic mean of 7.06. Their density-of-states mass, with all bands and valleys, is 8.46 mₑ. At the edge's own wavevector, the next band of its spin lies 0.14 eV higher. Among the states within 0.1 eV of the edge, that vertical distance falls to about 0.08 eV.", "Holes: 0.44 mₑ along b, 5.72 along a and 89 normal to the ab plane, with a harmonic mean of 1.21. Their density-of-states mass, with all bands and valleys, is 2.59 mₑ. At the edge's own wavevector, the next band of its spin lies 0.15 eV lower. Among the states within 0.1 eV of the edge, that vertical distance falls to about 0.01 eV.", "The gap of these bands, 0.25 eV, is well under HSE06's, 0.77, so their edges may be other states than the real ones, or have other shapes.", "The magnetic cell is twice as large as the crystal's primitive cell. That folds the bands, so the next band can be the same one, brought from another wavevector.", "The remaining notes are on the crystal's structure and ground state.", "The ground state's moments on plutonium are the spins alone, without the orbital moments that spin–orbit coupling brings. The real moments on plutonium, and their order, may be quite different, or they may vanish.", "The ground state's band edges weren't searched for again with spin–orbit coupling, so its gap with that may be too wide."]}, "run_times": {"this_property": ["r²SCAN+rVV10 single point with band energies, 6 runs (18 atoms, 108 k-points, spin-polarised): from 88 s (bands at 1 k-point) to 11 min (bands at 320 k-points) on 16 vCPUs, summing to 33 min.", "BoltzTraP2, band interpolation and Boltzmann transport (18 atoms, 16 bands, 504 irreducible k-points): 6 s on 4 vCPUs (AMD EPYC).", "Together these used 8.9 vCPU-hours."]}}